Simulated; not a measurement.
{"formula": "EuCu9Sn4", "space_group": "I4/mcm", "property": "magnetic ground state among collinear orders", "method": {"name": "r²SCAN", "program": "dft", "known_error": "On compounds whose moments are Eu's in our tests, it told rightly whether a magnet has a net moment or is an antiferromagnet in 40 of 65, gave a net moment to 25 of the 51 antiferromagnets, and gave moments to all 6 that have no magnetic order. Its competing phases and elements may have used any of our builds. Put on one zero, their energies agreed within 0.13 meV per atom in nine of ten, but about one magnetic run in fifty ended in another state."}, "notes": ["The moments are spins alone, and a site's is that within a sphere whose radius is about 0.4 of its atom's shortest bond.", "The values with spin–orbit coupling rest on a further run, with no atom moved and the spins started along c. All the others leave it out.", "The polarisation is averaged over about 0.1 eV.", "Eu's filled 4f levels lie too high, and can add states of one spin at the Fermi level, so the polarisation may be far too large.", "r²SCAN puts Eu's filled 4f levels too high, which narrows the gap of a compound of divalent Eu or closes it, and its volume can be 5% too small.", "r²SCAN can choose the wrong magnetic order in a metal."], "caution": "Some of these results are doubtful; see the notes after them.", "structure": {"cell": {"a": 8.588, "c": 12.366}, "sites": [["Eu", "4a", 0, 0, 0.25], ["Cu", "4d", 0, 0.5, 0], ["Cu", "16k", 0.0546, 0.2022, 0], ["Cu", "16l", 0.1078, 0.6078, 0.3261], ["Sn", "16l", 0.1855, 0.6855, 0.1262]], "relaxed_in": "r²SCAN", "starting_structure": "a calculated one from the Materials Project"}, "values": {"magnetic_order": "ferromagnetic", "kind_of_order_is_decided_in_this_method": false, "net_moment_μB_per_formula_unit": 6.99, "magnetisation_T": 0.36, "site_moments_μB": {"Eu": 6.88}, "spin_polarisation_at_fermi_level_percent": 17, "with_spin_orbit": {"sizes_of_spin_moments_μB": {"Eu": 6.84}, "net_spin_moment_μB_per_formula_unit": 6.93}, "without_it_on_the_same_k_points": {"sizes_of_spin_moments_μB": {"Eu": 6.88}, "net_spin_moment_μB_per_formula_unit": 6.98}, "list_of_orders": [{"order": "parallel spins", "energy_meV_per_magnetic_atom": 0}, {"order": "spins opposed in half of the Eu–Eu pairs at 6.07 Å and all at 6.18 Å", "energy_meV_per_magnetic_atom": 0.4}, {"order": "spins opposed in all of the Eu–Eu pairs at 6.07 Å and all at 6.18 Å", "energy_meV_per_magnetic_atom": 1.0}, {"order": "spins opposed in none of the Eu–Eu pairs at 6.07 Å and all at 6.18 Å", "energy_meV_per_magnetic_atom": 1.1}]}, "ground_state": {"method": "r²SCAN", "program": "dft", "energy_above_hull_meV_per_atom": 0}, "notes_on_the_results": {"notes": ["By their coarse meshes of k-points, the list's energies can be several meV off.", "The magnetic order is undecided, since the lowest states are too close to rank with confidence. One of them has opposed spins and no net moment, and the values are for another.", "This is the lowest state found from seven collinear starts. The list's distances and energies, per Eu, are from rougher runs with fewer k-points, on the structure relaxed from parallel spins. With the full k-points, and relaxed only where that promised a gain, the best other state lies 2.6 meV per Eu higher. The list leaves out further states, from +1.3 up.", "Spin–orbit coupling takes the ground state's density of states at the Fermi level from 0.23 to 0.30 per eV per atom."]}}